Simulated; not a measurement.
{"formula": "Tl2U2ZrSe6", "space_group": "C2/m", "property": "magnetic ground state among collinear orders", "method": {"name": "r²SCAN+rVV10", "program": "dft", "known_error": "On compounds of Ce, Yb and the actinides in our tests, it told rightly whether a magnet has a net moment or is an antiferromagnet in 29 of 41, and gave moments to 30 of 43 that have no magnetic order. Its competing phases and elements may have used any of our builds. Put on one zero, their energies agreed within 0.13 meV per atom in nine of ten, but about one magnetic run in fifty ended in another state."}, "notes": ["The moments are spins alone, and a site's is that within a sphere whose radius is about 0.4 of its atom's shortest bond.", "A label such as Se2 counts that element's sites, in the structure's order.", "The values with spin–orbit coupling rest on a further run, with no atom moved and the spins started along c. All the others leave it out. A small change in an actinide's spin doesn't show that the coupling matters little.", "The polarisation is averaged over about 0.1 eV.", "A partly filled 5f shell has several states in r²SCAN, and a calculation can end in one that is up to 0.1 eV per atom above the lowest, with another gap and another ranking of the magnetic orders.", "The moments on uranium are the spins alone, without the orbital moment, which opposes the spin and is usually as large or larger. The real moments on uranium, and their order, may be quite different, or they may vanish.", "r²SCAN+rVV10 can give a metal moments that are too large, or that the real one lacks, and can choose the wrong order."], "caution": "Some of these results are doubtful; see the notes after them.", "values": {"magnetic_order": "ferromagnetic", "kind_of_order_is_decided_in_this_method": false, "net_moment_μB_per_formula_unit": 6.0, "magnetisation_T": 0.21, "site_moments_μB": {"U": 2.51, "Zr": 0.22, "Se2": -0.03}, "spin_polarisation_at_fermi_level_percent": 100, "whole_band_gap_of_the_insulating_spin_eV": 1.74, "with_spin_orbit": {"sizes_of_spin_moments_μB": {"U": 2.36, "Zr": 0.25}, "net_spin_moment_μB_per_formula_unit": 5.77}, "without_it_on_the_same_k_points": {"sizes_of_spin_moments_μB": {"U": 2.51, "Zr": 0.22}, "net_spin_moment_μB_per_formula_unit": 6.0}, "list_of_orders_from_another_structure_or_filling": [{"order": "spins opposed in 1/3 of the U–U pairs at 4.09 Å and half at 8.04 Å", "energy_meV_per_magnetic_atom": -18.4}, {"order": "spins opposed in 2/3 of the U–U pairs at 4.09 Å and half at 8.04 Å", "energy_meV_per_magnetic_atom": -5.7}, {"order": "parallel spins", "energy_meV_per_magnetic_atom": 0}, {"order": "spins opposed in none of the U–U pairs at 4.09 Å and all at 8.04 Å", "energy_meV_per_magnetic_atom": 0.6}, {"order": "spins opposed in all of the U–U pairs at 4.09 Å and none at 8.04 Å", "energy_meV_per_magnetic_atom": 12.4}]}, "structure": {"cell": {"a": 7.094, "b": 12.202, "c": 8.093, "beta": 107.43}, "sites": [["Tl", "4g", 0, 0.1712, 0], ["U", "4h", 0, 0.3331, 0.5], ["Zr", "2c", 0, 0, 0.5], ["Se", "4i", 0.242, 0, 0.2921], ["Se", "8j", 0.2293, 0.1565, 0.7068]], "relaxed_in": "r²SCAN+rVV10", "starting_structure": "a calculated one from the Alexandria database"}, "ground_state": {"method": "r²SCAN+rVV10", "program": "dft", "energy_above_hull_meV_per_atom": 36}, "notes_on_the_results": {"notes": ["By their coarse meshes of k-points, the list's energies can be several meV off.", "The runs in the list of orders had another structure, spin state or filling of the orbitals than the ground state, so their energies don't measure the coupling of its spins.", "The magnetic order is undecided, since an order that lay near or below parallel spins in rougher runs has no final run on this structure. The values are for the lowest that has one.", "This is the lowest state found from 11 collinear starts. The list's distances and energies, per U, are from rougher runs with fewer k-points, on the structure to which parallel spins first relaxed. With the two compared states relaxed and with the full k-points, the best other state lies 17.0 meV per U higher. The gap depends on the magnetic order: on the k-points of the final runs in r²SCAN+rVV10, an order with opposed spins at +17.0 meV per U has a gap of about 0.3 eV, where the given order has none. The list leaves out further states, from +2.6 up.", "Parallel spins gain 35 meV per U by a distortion that changes the crystal's symmetry, to which an opposed order led. Much of that gain may come from another filling of the f orbitals, and not from the atoms' moves.", "Another order, which lay 5.7 meV per U below parallel spins in the rougher runs, has no final run on this state's structure. So their lead may be smaller.", "It is a half-metal, with its gap in the minority spin. r²SCAN puts the filled 5f levels of uranium too high and the empty ones too low, which can close a gap, and then makes its magnetic order and spin polarisation unreliable.", "The ground state's bands, in r²SCAN+rVV10, touch or overlap only slightly, and that functional can close a real gap.", "Spin–orbit coupling takes the ground state's density of states at the Fermi level from 0.07 to 0.09 per eV per atom."]}}